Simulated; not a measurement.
{"material": "amorphous SiO₂/largely crystalline HfO₂ with an oxide layer of 50% Tm and 50% Y", "family": "dipole layers between amorphous silica and largely crystalline hafnia", "design": {"dopant": "Y", "codopant": "Tm", "share": 50}, "added_cations_1e14_per_cm2": {"Tm": 3.63, "Y": 3.63}, "method": "Learned potentials made this structure. NEP89 quenched the two films, and PET-MAD relaxed them, and then, with every mass set to 25 u, melted the middle of the stack at 5000 K, held it at 3200 K for 4.5 ps, cooled it to 1400 K in 9 ps and then to 100 K, and relaxed it. r²SCAN in our DFT code at 500 eV (PAW, Γ point, dipole correction) then relaxed it for up to 12 steps, towards 0.12 eV/Å. Atoms tagged 0 stayed where the potentials put them, and those tagged 2 moved as one body. The undoped stacks' and crystalline oxides' values were calculated beforehand in our DFT code, with the same PAW files. A threshold shift is the vacuum step of a blank, which is the same stack with a layer of HfO₂, less this stack's. The learned potential is poor for open 4f shells, so it melted Lu in place of Tm, and only the DFT relaxation tells the two apart. There Tm is trivalent, with its 4f electrons held in the core, so their levels are left out of the gap.", "check_against_measurements": "This method missed its check: for six elements, differences between mean shifts were 0.32 V off, where 0.25 was allowed and predicting no change gives 0.44. That supports a large change's direction, and not its size. The other quantities are unchecked. No measured shift was compared for Tm. Measured with Y alone, in other stacks: −0.14 V for 0.1 nm of its oxide, and −0.22 V for 0.7 nm (Zheng et al., IEEE Transactions on Electron Devices, 2022).", "limits": "There is no silicon channel, gate metal or fixed charge, and the layer was put at the interface by hand. The potentials have no explicit long-range electrostatics. PET-MAD's energies favour large dipoles more than r²SCAN's do, so it probably exaggerates differences between layers. The slab's free faces can set its gap. The melt's height is fixed by an assumed volume for each oxide, which the added thickness mostly repeats.", "note": "This is one small glass. Its step scatters from glass to glass by 0.6 to 1.2 V, depending on the layer, so only the mean of many is a prediction. A state's shares are as our DFT code divides it among the atoms, and another division would give other shares.", "caution": "Some of these results are doubtful; see the notes after them.", "zero_of_the_shifts": "The blank only adds HfO₂ to HfO₂, which should shift nothing, yet its vacuum step lies 0.26 ± 0.05 V from that of the stack with no layer, for an unknown cause. So the zero of these shifts is unsure by about that much, and those from the blank were mostly more negative than the measured ones.", "threshold_shift_of_all_cells_V": {"mean": -0.305, "standard_error": 0.077, "cells": 127, "mean_from_the_stack_with_no_layer": -0.043}, "r2SCAN": {"vacuum_step_hafnia_less_silica_eV": -0.441, "slab_gap_eV": 3.884, "highest_filled_state_shares": {"O": 0.95, "Si": 0.0, "Hf": 0.05, "Tm": 0.0, "Y": 0.0}, "lowest_empty_state_shares": {"O": 0.52, "Si": 0.04, "Hf": 0.17, "Tm": 0.04, "Y": 0.23}, "threshold_shift_V": -0.835, "largest_force_left_eV_per_angstrom": 0.114, "dopants": {"Tm": {"effective_coordination_number": 4.95, "oxygen_bond_angstrom": 2.19, "share_of_its_oxygens_on_Si": 0.57, "share_of_its_oxygens_on_Hf": 0.48}, "Y": {"effective_coordination_number": 4.61, "oxygen_bond_angstrom": 2.28, "share_of_its_oxygens_on_Si": 0.47, "share_of_its_oxygens_on_Hf": 0.53}}, "Si_O_Si_bridges": 40, "oxygens_on_one_Si": 16, "O_O_bonds": 0}, "structure_from_the_learned_potentials": {"cell_angstrom": [10.5, 10.5, 29.0], "elements": "O O O O O O Si O Si Si Si O O O O O Si Si Si O O O O O O Si Si Si O O O Si O O O O Si O O O O Si O O O O Si Si O O Si Si O O Si O O O O O Si Si Si Si O O O Si O O O Si O O Hf O O Hf Hf Hf O O O Hf O O O O Hf O O O Hf O O Hf O O O O Hf O Hf O O Hf O O O O O O Hf Hf Hf O Hf Hf O O O Hf Hf O Hf O O O Hf O Hf O O O O O O O O Hf Hf O O Hf Tm O Tm Y O Tm Y Y O O O O O Tm O O Y O O O", "tags": "01000110010010111010110110011101111010000110111101110000110000011010101022221112112112212212212122211122122221112211111112221112121121212122221111111111111111111111", "positions_angstrom": [[2.609, 7.785, 8.199], [7.88, 5.762, 12.428], [5.663, 5.964, 8.416], [4.306, 8.141, 6.251], [8.296, 1.01, 6.088], [7.381, 8.195, 11.91], [6.754, 9.675, 11.708], [8.242, 5.737, 7.411], [5.286, 4.387, 8.35], [10.209, 2.336, 11.42], [10.488, 8.053, 6.365], [6.395, 3.799, 7.341], [3.638, 2.968, 11.795], [2.153, 3.563, 5.631], [5.194, 3.841, 9.889], [1.319, 9.776, 9.336], [2.585, 2.054, 12.746], [8.825, 5.439, 5.925], [1.239, 8.187, 9.028], [3.838, 4.085, 7.688], [4.726, 1.233, 10.01], [2.656, 7.627, 11.956], [0.274, 1.742, 5.921], [7.632, 0.276, 12.543], [5.261, 9.665, 12.199], [6.728, 1.001, 6.418], [0.624, 3.317, 6.165], [1.078, 7.218, 11.951], [7.612, 6.705, 9.794], [10.172, 0.882, 10.71], [6.477, 1.127, 8.046], [5.713, 0.256, 9.162], [9.516, 0.051, 15.103], [6.817, 10.095, 10.131], [6.262, 2.449, 11.83], [6.797, 8.0, 7.435], [1.143, 3.499, 9.236], [1.538, 8.068, 5.847], [9.853, 0.628, 8.115], [2.889, 5.972, 6.176], [6.051, 10.086, 5.994], [4.107, 6.875, 15.715], [0.953, 2.445, 12.51], [4.785, 4.361, 5.271], [1.122, 5.605, 12.298], [2.23, 4.521, 9.8], [4.972, 2.559, 10.877], [0.481, 0.647, 9.302], [9.567, 6.902, 5.627], [10.362, 3.496, 10.303], [3.021, 9.603, 16.128], [7.082, 6.685, 11.336], [9.976, 4.324, 5.595], [4.895, 9.647, 8.316], [7.15, 6.618, 8.228], [6.222, 2.207, 5.434], [4.062, 6.96, 14.109], [0.768, 7.398, 10.351], [7.487, 4.775, 5.162], [0.604, 3.731, 7.719], [3.409, 4.463, 6.154], [5.507, 8.925, 6.997], [6.265, 3.812, 5.72], [7.471, 1.874, 12.772], [2.662, 0.499, 12.559], [0.049, 7.833, 8.017], [1.548, 1.885, 9.217], [2.859, 7.511, 6.616], [8.879, 2.617, 12.309], [9.984, 9.557, 6.016], [3.211, 7.987, 16.546], [9.77, 0.587, 6.508], [9.026, 3.706, 21.824], [2.033, 8.957, 21.831], [7.276, 10.371, 22.309], [3.776, 1.311, 23.838], [0.42, 4.687, 20.306], [9.037, 8.876, 19.619], [2.1, 3.691, 19.61], [5.528, 2.458, 23.412], [9.025, 5.22, 17.532], [5.786, 10.404, 18.046], [3.782, 9.002, 23.789], [7.822, 1.42, 18.878], [2.929, 0.004, 17.491], [2.029, 6.235, 22.021], [7.279, 6.562, 23.833], [6.292, 4.714, 17.592], [7.278, 5.12, 22.308], [2.029, 3.707, 21.827], [4.574, 7.432, 19.117], [5.531, 3.704, 21.825], [3.777, 10.37, 22.313], [7.18, 5.109, 20.171], [9.028, 8.955, 21.827], [6.682, 3.383, 15.895], [0.28, 6.561, 23.836], [5.527, 0.983, 22.024], [7.278, 1.312, 23.834], [8.376, 8.036, 15.932], [0.215, 4.695, 16.55], [1.541, 3.009, 16.485], [9.027, 2.458, 23.409], [3.779, 3.753, 23.783], [1.554, 8.4, 18.68], [2.03, 7.706, 23.413], [2.029, 0.985, 22.023], [0.278, 1.313, 23.836], [3.78, 6.56, 23.834], [3.42, 5.565, 16.396], [5.104, 4.208, 14.772], [3.656, 4.965, 20.129], [0.278, 10.372, 22.312], [3.778, 5.12, 22.308], [7.467, 6.588, 17.006], [9.488, 7.006, 19.447], [5.503, 4.265, 19.405], [3.499, 3.521, 16.01], [7.59, 1.874, 16.946], [3.965, 10.254, 20.057], [2.726, 2.545, 14.281], [5.529, 7.707, 23.409], [2.028, 2.458, 23.411], [0.277, 9.003, 23.787], [5.649, 8.976, 19.531], [2.35, 1.707, 19.325], [3.786, 3.442, 18.203], [9.028, 0.982, 22.021], [1.978, 10.067, 19.51], [5.526, 8.955, 21.825], [4.331, 1.364, 18.326], [7.391, 10.17, 20.211], [5.529, 6.232, 22.019], [10.017, 3.586, 14.963], [7.276, 9.004, 23.784], [4.227, 9.856, 15.123], [7.278, 3.755, 23.786], [5.935, 2.306, 19.334], [0.275, 3.754, 23.783], [0.278, 5.122, 22.309], [9.029, 7.707, 23.412], [9.029, 6.234, 22.022], [8.98, 2.931, 19.138], [9.108, 4.946, 19.574], [10.322, 8.519, 15.003], [0.207, 6.239, 15.338], [6.07, 5.899, 13.912], [3.282, 5.486, 11.369], [7.61, 5.157, 15.224], [3.587, 9.211, 13.166], [7.673, 10.234, 16.201], [9.729, 5.249, 13.553], [1.606, 9.734, 15.321], [0.113, 10.196, 20.191], [4.917, 2.167, 16.454], [1.449, 5.014, 18.138], [8.825, 10.269, 18.065], [2.746, 6.75, 18.44], [7.216, 7.961, 18.546], [5.526, 6.213, 11.651], [0.554, 1.655, 15.011], [7.206, 2.22, 14.301], [5.72, 6.982, 15.975], [0.036, 7.874, 12.991]]}, "structure_after_r2SCAN": {"cell_angstrom": [10.5, 10.5, 29.0], "elements": "O O O O O O Si O Si Si Si O O O O O Si Si Si O O O O O O Si Si Si O O O Si O O O O Si O O O O Si O O O O Si Si O O Si Si O O Si O O O O O Si Si Si Si O O O Si O O O Si O O Hf O O Hf Hf Hf O O O Hf O O O O Hf O O O Hf O O Hf O O O O Hf O Hf O O Hf O O O O O O Hf Hf Hf O Hf Hf O O O Hf Hf O Hf O O O Hf O Hf O O O O O O O O Hf Hf O O Hf Tm O Tm Y O Tm Y Y O O O O O Tm O O Y O O O", "tags": "01000110010010111010110110011101111010000110111101110000110000011010101022221112112112212212212122211122122221112211111112221112121121212122221111111111111111111111", "positions_angstrom": [[2.609, 7.785, 8.199], [8.055, 5.741, 12.347], [5.663, 5.964, 8.416], [4.306, 8.141, 6.251], [8.296, 1.01, 6.088], [7.545, 8.174, 11.864], [6.894, 9.638, 11.645], [8.242, 5.737, 7.411], [5.286, 4.387, 8.35], [10.345, 2.321, 11.426], [10.488, 8.053, 6.365], [6.395, 3.799, 7.341], [3.785, 2.984, 11.772], [2.153, 3.563, 5.631], [5.264, 3.829, 9.875], [1.34, 9.774, 9.291], [2.755, 2.05, 12.713], [8.825, 5.439, 5.925], [1.247, 8.186, 9.02], [3.838, 4.085, 7.688], [4.809, 1.203, 10.042], [2.792, 7.58, 11.887], [0.274, 1.742, 5.921], [7.789, 0.248, 12.444], [5.408, 9.615, 12.154], [6.728, 1.001, 6.418], [0.624, 3.317, 6.165], [1.21, 7.181, 11.92], [7.691, 6.712, 9.745], [10.266, 0.876, 10.707], [6.477, 1.127, 8.046], [5.758, 0.223, 9.163], [9.809, 0.024, 15.056], [6.9, 10.032, 10.059], [6.427, 2.437, 11.771], [6.797, 8.0, 7.435], [1.204, 3.491, 9.216], [1.538, 8.068, 5.847], [9.853, 0.628, 8.115], [2.889, 5.972, 6.176], [6.051, 10.086, 5.994], [4.384, 6.888, 15.678], [1.121, 2.409, 12.475], [4.785, 4.361, 5.271], [1.265, 5.574, 12.262], [2.313, 4.494, 9.773], [5.105, 2.542, 10.87], [0.515, 0.649, 9.272], [9.567, 6.902, 5.627], [10.459, 3.484, 10.312], [3.362, 9.611, 16.054], [7.226, 6.67, 11.296], [9.976, 4.324, 5.595], [4.895, 9.647, 8.316], [7.15, 6.618, 8.228], [6.222, 2.207, 5.434], [4.276, 6.978, 14.076], [0.822, 7.393, 10.346], [7.487, 4.775, 5.162], [0.604, 3.731, 7.719], [3.409, 4.463, 6.154], [5.507, 8.925, 6.997], [6.265, 3.812, 5.72], [7.618, 1.833, 12.724], [2.875, 0.503, 12.515], [0.049, 7.833, 8.017], [1.592, 1.875, 9.148], [2.859, 7.511, 6.616], [9.025, 2.606, 12.322], [9.984, 9.557, 6.016], [3.541, 8.014, 16.527], [9.77, 0.587, 6.508], [9.361, 3.777, 21.691], [2.368, 9.028, 21.698], [7.612, 10.442, 22.176], [4.112, 1.382, 23.705], [0.76, 4.781, 20.187], [9.381, 8.926, 19.488], [2.411, 3.712, 19.502], [5.863, 2.529, 23.279], [9.295, 5.223, 17.434], [6.107, 10.429, 17.908], [4.117, 9.073, 23.656], [8.177, 1.452, 18.757], [3.234, 0.035, 17.388], [2.364, 6.306, 21.888], [7.614, 6.632, 23.7], [6.574, 4.727, 17.488], [7.613, 5.191, 22.174], [2.364, 3.778, 21.693], [4.814, 7.538, 19.058], [5.866, 3.775, 21.692], [4.113, 10.441, 22.179], [7.5, 5.145, 20.043], [9.363, 9.026, 21.694], [6.942, 3.38, 15.822], [0.615, 6.632, 23.702], [5.862, 1.054, 21.89], [7.614, 1.383, 23.7], [8.631, 8.034, 15.844], [0.482, 4.669, 16.48], [1.813, 2.977, 16.447], [9.362, 2.529, 23.276], [4.115, 3.824, 23.65], [1.813, 8.455, 18.565], [2.366, 7.777, 23.28], [2.364, 1.056, 21.89], [0.613, 1.384, 23.703], [4.115, 6.63, 23.701], [3.702, 5.58, 16.361], [5.344, 4.203, 14.71], [3.967, 5.019, 19.999], [0.613, 10.443, 22.178], [4.114, 5.191, 22.174], [7.753, 6.605, 16.949], [9.77, 7.041, 19.277], [5.818, 4.274, 19.319], [3.763, 3.531, 15.958], [7.9, 1.902, 16.847], [4.307, 10.341, 19.936], [2.935, 2.56, 14.23], [5.864, 7.778, 23.276], [2.364, 2.529, 23.278], [0.613, 9.074, 23.654], [5.966, 9.03, 19.423], [2.647, 1.732, 19.218], [4.099, 3.451, 18.129], [9.363, 1.053, 21.888], [2.298, 10.101, 19.414], [5.862, 9.026, 21.691], [4.652, 1.379, 18.244], [7.723, 10.222, 20.081], [5.864, 6.303, 21.886], [10.259, 3.547, 14.92], [7.611, 9.075, 23.65], [4.574, 9.845, 15.052], [7.614, 3.826, 23.652], [6.284, 2.328, 19.214], [0.61, 3.825, 23.649], [0.613, 5.193, 22.175], [9.364, 7.778, 23.279], [9.364, 6.305, 21.888], [9.352, 2.956, 18.993], [9.433, 4.973, 19.474], [10.601, 8.489, 14.99], [0.471, 6.205, 15.275], [6.277, 5.891, 13.846], [3.413, 5.459, 11.321], [7.889, 5.132, 15.094], [3.729, 9.164, 13.155], [7.911, 10.25, 16.093], [9.863, 5.21, 13.545], [1.974, 9.664, 15.184], [0.43, 10.272, 20.061], [5.192, 2.177, 16.366], [1.744, 5.01, 18.019], [9.132, 10.283, 17.933], [3.008, 6.771, 18.382], [7.493, 7.984, 18.451], [5.677, 6.198, 11.622], [0.804, 1.637, 14.993], [7.348, 2.119, 14.258], [6.002, 6.966, 15.891], [0.216, 7.859, 12.977]]}, "notes_on_the_results": {"known_limit": "Where our DFT code holds a lanthanide's 4f shell in the core, it uses pslibrary's PAW files with an added f projector. That projector was set by agreement with VASP, so a repeat in VASP isn't wholly independent. "}, "run_times": ["melt and quench of 2 cells with the learned potential PET-MAD, 64 runs (164 atoms): 2,358 to 5,002 s each on 4 vCPUs (AMD EPYC, Intel Xeon).", "r²SCAN relaxation in our DFT code, 128 runs (164 atoms): 153 to 1,364 s each on 16 vCPUs (AMD EPYC, Intel Xeon).", "HSE06 single point in our DFT code, 4 runs (164 atoms): 832 to 1,126 s each on 16 vCPUs (AMD EPYC, Intel Xeon)."]}